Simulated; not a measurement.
{"formula": "Bi6SeO12", "space_group": "R-3", "property": "surface energy and band edges", "of": {"face": "(1 0 -1 1)", "terminations": ["half a plane of O, with Se at 0.09 Å beneath it as cut", "half a plane of O, with O at 0.39 Å and Bi at 0.88 Å beneath it as cut"]}, "method": {"name": "r²SCAN on a slab", "program": "dft"}, "notes": ["The cut leaves half of one plane on each side, and a face that ends in a whole plane can have very different values.", "The slab's two sides differ, so its energy and stress are their means, and any pair of numbers is in the order of the terminations.", "The slab is bare and stoichiometric. A learned potential (PET-OMat) chose its cut.", "The values leave out spin–orbit coupling.", "The remaining notes are on the crystal's structure and ground state.", "With spin–orbit coupling a gap in r²SCAN is usually too narrow, so it needn't be nearer the real one than the gap without."], "caution": "Some of these results are doubtful; see the notes after them.", "structure": {"cell": {"a": 10.412, "c": 9.186}, "sites": [["Bi", "18f", 0.0471, 0.2372, 0.6597], ["Se", "3a", 0, 0, 0], ["O", "18f", 0.0363, 0.161, 0.8894], ["O", "18f", 0.0399, 0.203, 0.3922]], "relaxed_in": "r²SCAN", "starting_structure": "a calculated one from the Alexandria database", "slab": {"atoms": 114, "thickness_A": 19.3, "surface_cell": {"a": 6.75, "b": 13.49, "gamma": 79.0}}}, "values": {"mean_surface_energy_J_per_m2": null, "ionisation_energy_eV": null, "electron_affinity_eV": null}, "ground_state": {"method": "r²SCAN", "program": "dft", "energy_above_hull_meV_per_atom": 103, "magnetic_order": "none"}, "notes_on_the_results": {"notes": ["As cut, the slab has an electric field inside, from a polar cut or from charge that passes between its sides, and it wasn't relaxed. Another termination of this face needn't have one. Such a field tilts a slab's levels, and makes its energy depend on its thickness. So its figures are unreliable, and none is given as a value.", "The cut breaks 7.8 Bi–O (2.24 to 2.67 Å) and 5.6 Se–O (1.83 Å) bonds per nm², besides 6.7 Bi–O (2.91 to 2.92 Å) contacts, for the two new faces together.", "The remaining notes are on the crystal's structure and ground state.", "Without spin–orbit coupling, a wide gap in r²SCAN of an oxide of Bi is typically within about 10% of the measured edge of absorption."], "on_the_method": {"known_error": "None applies, since it gives no value."}}, "run_times": {"this_property": ["The learned potential PET-OMat, first guess at the structure, which DFT may not use (19 atoms): 12 s on 4 vCPUs (Intel Xeon).", "The learned potential PET-OMat, screening and relaxations of candidate slabs, 3 runs (at most 128 atoms): from 3.8 min (1 face) to 11 min (14 faces) on 16 vCPUs (AMD EPYC), summing to 19 min.", "r²SCAN relaxation in a fixed cell (57 atoms, 6 k-points, cell with vacuum, 10 steps): 2.9 min on 16 vCPUs (Intel Xeon).", "r²SCAN relaxation in a fixed cell (114 atoms, 3 k-points, cell with vacuum, 10 steps): 6 s on one H100 GPU.", "r²SCAN single point, 4 runs: from 11 s (19 atoms, 45 k-points) to 69 s (57 atoms, 9 k-points, cell with vacuum) on 4 vCPUs, summing to 2.6 min.", "r²SCAN single point (114 atoms, 3 k-points, cell with vacuum): 60 s on 16 vCPUs (AMD EPYC).", "r²SCAN relaxation in a fixed cell, 6 runs (cell with vacuum): from 33 s (76 atoms, 6 k-points, 5 steps) to 3.9 min (171 atoms, 3 k-points, 14 steps) on 16 vCPUs (AMD EPYC), summing to 11 min.", "r²SCAN single point, 16 runs: from 12 s (57 atoms, 4 k-points, cell with vacuum) to 10 min (114 atoms, 45 k-points, cell with vacuum) on 16 vCPUs (AMD EPYC), summing to 40 min.", "r²SCAN single point (19 atoms, 36 k-points): 16 s on 4 vCPUs (AMD EPYC).", "r²SCAN single point with band energies, 2 runs (cell with vacuum): 58 s (76 atoms, 9 k-points, bands at 20 k-points) and 2.9 min (171 atoms, 3 k-points, bands at 11 k-points) on 16 vCPUs (AMD EPYC).", "r²SCAN single point with band energies, 2 runs (19 atoms, bands at 1 k-point): 8 s (3×3×3 k-mesh) and 11 s (54 k-points) on 4 vCPUs (AMD EPYC).", "HSE06 single point with band energies (19 atoms, 54 k-points, bands at 2 k-points): 29 s on 16 vCPUs (AMD EPYC).", "HSE06 single point, 3 runs (cell with vacuum): from 74 s (57 atoms, 4 k-points) to 3.0 min (114 atoms, 2 k-points) on 16 vCPUs (AMD EPYC), summing to 5.8 min.", "Together these used 23 vCPU-hours and 6 s of an H100.", "These runs were for 6 cuts of its faces together."]}}